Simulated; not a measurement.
{"formula": "Ag2CdGeS4", "space_group": "Pna2_1", "property": "quasiparticle band gap", "method": {"name": "G₀W₀ from r²SCAN with the DFT code's correction for the incomplete basis, without phonons or spin–orbit coupling, but for the values that name the coupling", "program": "The DFT code, with the basis correction from", "known_error": "In our tests on 29 compounds of Ag, G₀W₀ from r²SCAN with the basis correction and the self-energy's diagonal alone missed 16 measured band gaps by 0.2 eV on average (by 7% in the median) and by 0.4 at worst, and was too wide in 4 and too narrow in 12. It lay from 0.27 eV below to 0.70 eV above the 13 measured optical gaps, which excitons can lower, and differed from them by 9% in the median. Spin–orbit coupling was included in those tests."}, "notes": ["For the gap with spin–orbit coupling, each band edge is moved as the coupling moves it in r²SCAN.", "Excitons absorb light below this gap: by some tens of meV in a covalent semiconductor, by up to several tenths of an eV in an oxide, and by 1 to 4 eV where molecular ions or separate groups, such as NO₂⁻ or VO₄³⁻, hold them."], "values": {"band_gap_eV": 2.27, "gap_type": "direct", "valence_top_at": "Γ", "conduction_bottom_at": "Γ", "least_direct_gap_eV": 2.27, "numerical_error_eV": 0.25, "quasiparticle_weight_at_valence_top": 0.76, "quasiparticle_weight_at_conduction_bottom": 0.8, "gap_between_the_same_states_in_r²SCAN_eV": 1.32, "gap_between_the_same_states_with_bare_exchange_eV": 8.2, "band_gap_with_spin_orbit_eV": 2.24, "least_direct_gap_with_spin_orbit_eV": 2.24}, "measured": ["Measured: band gap 2.32 eV (UV/vis/NIR diffuse reflectance).", "Measured: band gap 2.32 eV (orthorhombic, Pna2_1)."], "structure": {"cell": {"a": 13.821, "b": 8.041, "c": 6.639}, "sites": [["Ag", "4a", 0.0758, 0.2413, 0], ["Ag", "4a", 0.1604, 0.9995, 0.482], ["Cd", "4a", 0.1583, 0.4877, 0.4908], ["Ge", "4a", 0.0902, 0.7424, 0.9971], ["S", "4a", 0.0606, 0.2417, 0.615], ["S", "4a", 0.092, 0.7455, 0.6621], ["S", "4a", 0.164, 0.5132, 0.1074], ["S", "4a", 0.1648, 0.973, 0.1041]], "relaxed_in": "r²SCAN", "starting_structure": "a calculated one from the Materials Project"}, "ground_state": {"method": "r²SCAN", "program": "dft", "energy_above_hull_meV_per_atom": 0, "band_gap_eV": 1.32, "magnetic_order": "none"}, "notes_on_the_results": {"notes": ["On 32 k-points, with the screening and the empty bands cut off at 100 eV, G₀W₀'s gap is an unconverged 1.93 eV between the final edge states. Extrapolating the mesh, from 8 and 32 points, changes that by +0.01 eV. The DFT code's own correction for the incomplete basis, taken from two further runs on 8 k-points, one without it and one with it and with the program's own choice of bands and screening cutoff, changes it by +0.33 eV. The numerical error is about ±0.25 eV, mostly from the basis. The basis's share of that error isn't measured for this crystal, but is taken as 40% of the correction, and at least 0.25 eV.", "The compact d levels of Ag converge very slowly with the basis in GW, so where they form a band edge, the gap rests on the DFT code's correction for that basis, and may be off by a few tenths of an eV.", "As is usual, this G₀W₀ takes only the self-energy's diagonal, and linearises the quasiparticle equation. The weights Z are from the runs without the basis correction.", "The DFT code gives the quasiparticle levels and their correction for the basis, and our own scripts extrapolate them in k-points and interpolate them onto a denser mesh of k-points."]}, "run_times": {"this_property": ["G₀W₀@r²SCAN quasiparticle energies with their ground state, 2 runs (32 atoms, 1,867 bands, 100 eV screening cutoff): 57 s (4 k-points) and 7.8 min (8 k-points) on 16 vCPUs.", "G₀W₀@r²SCAN quasiparticle energies with their ground state (32 atoms, 32 k-points, 1,867 bands, 100 eV screening cutoff): 15 min on 60 vCPUs (Intel Xeon).", "r²SCAN single point with band energies, 2 runs (32 atoms, 18 k-points): 29 s (bands at 5 k-points) and 50 s (bands at 2 k-points) on 4 vCPUs.", "G₀W₀@r²SCAN quasiparticle energies without the basis correction, with their ground state (32 atoms, 8 k-points, 1,867 bands, 100 eV screening cutoff): 84 s on 16 vCPUs (Intel Xeon).", "G₀W₀@r²SCAN quasiparticle energies with the basis correction, with their ground state (32 atoms, 8 k-points, 1,107 bands, 101 eV screening cutoff): 2.9 min on 16 vCPUs (Intel Xeon).", "r²SCAN+SOC single point with band energies (32 atoms, 18 k-points, with a search for the band edges over many further k-points): 7 s on one H100 GPU.", "Together these used 18 vCPU-hours and 7 s of an H100."]}}